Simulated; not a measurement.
{"material": "amorphous SiO₂/largely crystalline HfO₂ with an oxide layer of 75% Mo and 25% Te", "family": "dipole layers between amorphous silica and largely crystalline hafnia", "design": {"dopant": "Te", "codopant": "Mo", "share": 75}, "added_cations_1e14_per_cm2": {"Mo": 5.44, "Te": 1.81}, "method": "Learned potentials made this structure. NEP89 quenched the two films, and PET-MAD relaxed them, and then, with every mass set to 25 u, melted the middle of the stack at 5000 K, held it at 3200 K for 4.5 ps, cooled it to 1400 K in 9 ps and then to 100 K, and relaxed it. r²SCAN at 500 eV (PAW, Γ point, dipole correction) then relaxed it for up to 12 steps, towards 0.12 eV/Å. Atoms tagged 0 stayed where the potentials put them, and those tagged 2 moved as one body. The undoped stacks' and crystalline oxides' values were calculated beforehand in the DFT code, with the same PAW files. A threshold shift is the vacuum step of a blank, which is the same stack with a layer of HfO₂, less this stack's.", "check_against_measurements": "This method missed its check: for six elements, differences between mean shifts were 0.32 V off, where 0.25 was allowed and predicting no change gives 0.44. That supports a large change's direction, and not its size. The other quantities are unchecked. No measured shift was compared for Mo. No measured shift was compared for Te.", "limits": "There is no silicon channel, gate metal or fixed charge, and the layer was put at the interface by hand. The potentials have no explicit long-range electrostatics. PET-MAD's energies favour large dipoles more than r²SCAN's do, so it probably exaggerates differences between layers. The slab's free faces can set its gap. The melt's height is fixed by an assumed volume for each oxide, which the added thickness mostly repeats.", "note": "This is one small glass. Its step scatters from glass to glass by 0.6 to 1.2 V, depending on the layer, so only the mean of many is a prediction. A state's shares are as the DFT code divides it among the atoms, and another division would give other shares.", "zero_of_the_shifts": "The blank only adds HfO₂ to HfO₂, which should shift nothing, yet its vacuum step lies 0.26 ± 0.05 V from that of the stack with no layer, for an unknown cause. So the zero of these shifts is unsure by about that much, and those from the blank were mostly more negative than the measured ones.", "threshold_shift_of_all_cells_V": {"mean": -0.479, "standard_error": 0.072, "cells": 123, "mean_from_the_stack_with_no_layer": -0.195}, "r2SCAN": {"vacuum_step_hafnia_less_silica_eV": -0.701, "slab_gap_eV": 1.613, "highest_filled_state_shares": {"O": 0.95, "Si": 0.0, "Hf": 0.05, "Mo": 0.0, "Te": 0.0}, "lowest_empty_state_shares": {"O": 0.39, "Si": 0.0, "Hf": 0.02, "Mo": 0.57, "Te": 0.02}, "threshold_shift_V": -1.09, "largest_force_left_eV_per_angstrom": 0.137, "dopants": {"Mo": {"effective_coordination_number": 4.22, "oxygen_bond_angstrom": 1.808, "share_of_its_oxygens_on_Si": 0.04, "share_of_its_oxygens_on_Hf": 0.64}, "Te": {"effective_coordination_number": 3.02, "oxygen_bond_angstrom": 1.924, "share_of_its_oxygens_on_Si": 0.43, "share_of_its_oxygens_on_Hf": 0.57}}, "Si_O_Si_bridges": 45, "oxygens_on_one_Si": 7, "O_O_bonds": 0}, "structure_from_the_learned_potentials": {"cell_angstrom": [10.5, 10.5, 31.0], "elements": "O O Si O Si O Si O O O O Si O Si O O Si O O O O O O Si O O O O Si O O O Si Si Si O O Si O O Si O Si O O Si Si O O Si O Si Si O Si Si O O O O O O O O O O O Si O O Si Si Hf O O Hf O Hf Hf O O O O O O Hf O Hf O O O O O Hf Hf O Hf Hf O O Hf Hf O O Hf Hf Hf O O Hf O Hf O O O O O O Hf Hf O O O Hf O Hf O O O O O O O O O O O O Hf O O O Hf Hf Mo O Mo O O Mo O O O Te Te O O O O Mo Mo O O O Mo O O O O O O O O O", "tags": "111000110001001010101111110011110111101001001100010100001011100110110101222222112212222211212222122111211211212111222212121211211121111121121121111111111111111111111111111111", "positions_angstrom": [[7.044, 2.902, 10.807], [3.414, 5.226, 10.277], [9.72, 5.05, 11.428], [10.055, 2.446, 9.175], [4.059, 4.326, 6.225], [10.076, 6.903, 8.016], [3.301, 8.953, 13.235], [6.43, 0.092, 11.136], [9.13, 8.247, 6.138], [6.52, 6.773, 7.98], [8.006, 0.011, 6.07], [4.634, 5.354, 11.302], [5.602, 4.932, 6.159], [1.937, 6.441, 5.917], [1.596, 7.567, 9.894], [5.473, 0.71, 6.807], [6.095, 2.9, 15.077], [7.048, 4.171, 8.212], [8.212, 9.11, 12.212], [9.766, 10.467, 7.923], [8.913, 0.448, 10.385], [5.655, 8.129, 10.186], [4.299, 10.225, 9.81], [3.055, 0.73, 9.649], [4.812, 3.216, 9.425], [9.49, 6.6, 11.867], [3.003, 5.303, 5.379], [2.064, 6.485, 7.542], [7.964, 0.131, 11.637], [8.721, 7.679, 15.618], [3.096, 1.902, 10.791], [4.662, 5.475, 17.838], [3.913, 1.186, 6.651], [9.008, 8.035, 11.25], [6.321, 3.823, 9.65], [4.585, 9.354, 12.35], [2.892, 2.993, 15.787], [9.46, 9.825, 6.433], [6.042, 5.199, 10.512], [7.665, 1.368, 8.264], [1.809, 9.397, 6.174], [8.152, 7.76, 9.901], [6.841, 5.403, 7.156], [6.835, 9.361, 8.183], [0.579, 4.072, 11.463], [0.346, 3.683, 9.848], [6.793, 7.977, 9.038], [0.389, 10.054, 5.649], [3.007, 0.001, 5.942], [5.25, 9.524, 10.888], [3.948, 2.685, 5.932], [3.354, 4.026, 9.19], [1.074, 7.456, 8.377], [0.328, 6.162, 5.612], [9.141, 1.09, 8.939], [9.542, 6.713, 6.49], [2.636, 1.948, 13.415], [3.537, 4.511, 7.705], [1.176, 0.921, 15.756], [8.157, 1.412, 12.628], [1.794, 3.585, 9.168], [3.166, 1.264, 8.097], [1.465, 8.93, 7.737], [9.678, 4.882, 9.783], [4.345, 4.179, 12.537], [2.218, 7.992, 5.412], [6.78, 3.338, 13.639], [7.678, 2.953, 12.344], [8.254, 5.712, 6.376], [1.761, 10.321, 10.037], [6.946, 0.243, 7.313], [1.376, 8.93, 10.77], [9.809, 8.834, 25.184], [2.805, 2.337, 23.615], [8.054, 4.741, 25.611], [8.057, 0.926, 24.095], [9.803, 2.339, 23.612], [4.556, 0.926, 24.099], [4.532, 5.802, 14.143], [7.939, 1.323, 21.793], [2.805, 7.584, 23.599], [1.057, 9.978, 25.616], [7.362, 9.331, 21.161], [8.06, 9.983, 25.616], [9.807, 5.057, 23.796], [6.307, 8.835, 25.188], [6.305, 10.311, 23.806], [1.058, 6.172, 24.079], [6.258, 7.876, 17.028], [1.076, 6.16, 22.025], [4.553, 9.982, 25.621], [6.028, 9.97, 18.62], [9.812, 7.585, 23.596], [2.807, 3.59, 25.197], [6.306, 3.593, 25.192], [8.054, 2.297, 25.568], [2.65, 2.729, 21.48], [9.805, 3.591, 25.194], [9.808, 10.311, 23.8], [4.673, 6.261, 21.91], [8.122, 3.552, 17.935], [9.82, 5.549, 21.138], [4.558, 2.295, 25.572], [1.002, 5.781, 19.601], [6.408, 7.728, 21.575], [1.057, 0.926, 24.094], [9.934, 1.957, 21.381], [2.181, 4.178, 17.943], [1.056, 7.536, 25.554], [2.736, 7.203, 21.397], [1.057, 4.735, 25.612], [4.81, 8.165, 18.546], [8.508, 2.137, 19.422], [9.286, 4.952, 19.162], [6.307, 5.058, 23.791], [8.059, 7.542, 25.55], [6.302, 2.337, 23.612], [2.808, 5.055, 23.798], [4.964, 5.276, 20.076], [8.057, 6.175, 24.076], [3.496, 8.023, 16.976], [4.558, 4.739, 25.612], [8.538, 3.761, 21.497], [2.806, 8.833, 25.186], [1.252, 1.087, 21.96], [7.675, 0.11, 19.759], [1.052, 2.292, 25.569], [1.586, 8.812, 20.975], [6.109, 7.045, 19.704], [9.771, 7.476, 20.301], [6.309, 7.588, 23.598], [7.733, 5.353, 16.908], [3.348, 4.269, 20.517], [3.621, 9.693, 19.245], [0.932, 8.732, 18.266], [4.33, 8.756, 21.584], [4.56, 7.542, 25.55], [6.061, 1.566, 19.992], [3.038, 10.239, 21.168], [2.806, 10.31, 23.803], [3.571, 6.876, 19.613], [4.163, 1.184, 22.036], [4.557, 6.174, 24.077], [4.527, 0.892, 18.673], [7.311, 6.86, 16.054], [5.633, 3.828, 21.623], [3.757, 4.143, 17.041], [2.077, 8.747, 12.209], [0.616, 6.23, 16.902], [6.957, 2.908, 21.027], [10.304, 8.913, 10.95], [9.921, 0.138, 20.368], [7.085, 2.682, 16.339], [2.143, 7.438, 15.909], [4.218, 2.108, 12.5], [4.622, 6.579, 12.29], [3.04, 10.056, 14.355], [5.026, 1.768, 14.572], [4.606, 2.868, 17.872], [2.778, 1.183, 15.36], [10.302, 8.968, 19.524], [3.43, 7.616, 14.192], [2.975, 1.506, 19.884], [10.057, 3.555, 17.323], [0.458, 4.98, 18.141], [8.792, 9.325, 18.575], [5.131, 4.228, 15.429], [7.999, 6.361, 21.908], [3.723, 0.644, 16.804], [2.988, 5.7, 15.617], [0.657, 3.503, 21.118], [6.692, 4.068, 19.441], [8.694, 4.19, 12.323], [6.296, 6.537, 14.544]]}, "structure_after_r2SCAN": {"cell_angstrom": [10.5, 10.5, 31.0], "elements": "O O Si O Si O Si O O O O Si O Si O O Si O O O O O O Si O O O O Si O O O Si Si Si O O Si O O Si O Si O O Si Si O O Si O Si Si O Si Si O O O O O O O O O O O Si O O Si Si Hf O O Hf O Hf Hf O O O O O O Hf O Hf O O O O O Hf Hf O Hf Hf O O Hf Hf O O Hf Hf Hf O O Hf O Hf O O O O O O Hf Hf O O O Hf O Hf O O O O O O O O O O O O Hf O O O Hf Hf Mo O Mo O O Mo O O O Te Te O O O O Mo Mo O O O Mo O O O O O O O O O", "tags": "111000110001001010101111110011110111101001001100010100001011100110110101222222112212222211212222122111211211212111222212121211211121111121121121111111111111111111111111111111", "positions_angstrom": [[7.01, 3.023, 10.815], [3.239, 5.12, 10.202], [9.607, 5.067, 11.419], [10.055, 2.446, 9.175], [4.059, 4.326, 6.225], [10.076, 6.903, 8.016], [3.333, 9.101, 13.169], [6.421, 0.157, 11.011], [9.13, 8.247, 6.138], [6.52, 6.773, 7.98], [8.006, 0.011, 6.07], [4.448, 5.396, 11.171], [5.602, 4.932, 6.159], [1.937, 6.441, 5.917], [1.536, 7.651, 9.897], [5.473, 0.71, 6.807], [5.741, 3.15, 14.941], [7.048, 4.171, 8.212], [8.128, 9.168, 12.222], [9.766, 10.467, 7.923], [8.926, 0.468, 10.403], [5.567, 8.249, 10.096], [4.073, 10.452, 10.156], [2.868, 0.882, 9.632], [4.809, 3.209, 9.384], [9.384, 6.611, 11.905], [3.003, 5.303, 5.379], [2.064, 6.485, 7.542], [7.914, 0.187, 11.616], [8.116, 8.081, 15.718], [2.793, 2.362, 10.335], [3.996, 5.644, 17.648], [3.913, 1.186, 6.651], [8.95, 8.072, 11.306], [6.253, 3.878, 9.626], [4.746, 9.332, 12.434], [2.39, 3.133, 15.463], [9.46, 9.825, 6.433], [5.901, 5.274, 10.465], [7.665, 1.368, 8.264], [1.809, 9.397, 6.174], [8.125, 7.794, 9.937], [6.841, 5.403, 7.156], [6.835, 9.361, 8.183], [0.534, 4.231, 11.325], [0.205, 3.815, 9.723], [6.793, 7.977, 9.038], [0.389, 10.054, 5.649], [3.007, 0.001, 5.942], [5.213, 9.607, 10.904], [3.948, 2.685, 5.932], [3.171, 3.85, 9.165], [1.074, 7.456, 8.377], [0.328, 6.162, 5.612], [9.141, 1.09, 8.939], [9.542, 6.713, 6.49], [2.344, 2.114, 13.09], [3.537, 4.511, 7.705], [0.688, 0.962, 15.219], [8.02, 1.461, 12.631], [1.521, 3.925, 8.842], [3.166, 1.264, 8.097], [1.465, 8.93, 7.737], [9.397, 4.875, 9.792], [4.207, 4.261, 12.475], [2.218, 7.992, 5.412], [6.614, 3.452, 13.585], [7.592, 3.016, 12.353], [8.254, 5.712, 6.376], [1.574, 10.47, 10.009], [6.946, 0.243, 7.313], [1.317, 9.032, 10.737], [9.039, 9.066, 24.994], [2.035, 2.569, 23.425], [7.284, 4.973, 25.421], [7.287, 1.159, 23.906], [9.033, 2.571, 23.422], [3.786, 1.159, 23.909], [4.208, 6.0, 13.989], [7.171, 1.562, 21.624], [2.035, 7.816, 23.409], [0.287, 10.211, 25.426], [6.591, 9.566, 21.001], [7.29, 10.215, 25.427], [9.037, 5.289, 23.606], [5.537, 9.068, 24.998], [5.535, 10.543, 23.617], [0.288, 6.404, 23.889], [5.437, 8.028, 16.786], [0.31, 6.387, 21.82], [3.783, 10.214, 25.432], [5.275, 10.185, 18.452], [9.042, 7.817, 23.406], [2.037, 3.822, 25.007], [5.536, 3.825, 25.002], [7.284, 2.529, 25.378], [1.898, 2.959, 21.289], [9.035, 3.823, 25.004], [9.038, 10.543, 23.61], [3.91, 6.476, 21.717], [7.516, 3.792, 17.856], [9.039, 5.794, 21.015], [3.788, 2.527, 25.382], [0.504, 5.899, 19.367], [5.613, 7.972, 21.398], [0.287, 1.158, 23.904], [9.183, 2.194, 21.218], [1.528, 4.386, 17.581], [0.287, 7.768, 25.365], [1.995, 7.423, 21.208], [0.287, 4.967, 25.422], [4.043, 8.386, 18.357], [7.821, 2.361, 19.296], [8.664, 5.257, 18.983], [5.537, 5.29, 23.601], [7.29, 7.774, 25.36], [5.532, 2.57, 23.422], [2.038, 5.287, 23.608], [4.233, 5.486, 19.878], [7.287, 6.408, 23.887], [2.596, 8.152, 16.88], [3.788, 4.971, 25.423], [7.784, 4.006, 21.337], [2.036, 9.065, 24.997], [0.504, 1.313, 21.765], [6.925, 0.332, 19.607], [0.282, 2.524, 25.379], [0.82, 9.022, 20.797], [5.348, 7.292, 19.515], [9.143, 7.604, 20.035], [5.539, 7.82, 23.408], [7.18, 5.623, 16.807], [2.628, 4.453, 20.267], [2.866, 9.913, 19.062], [0.16, 9.139, 18.108], [3.553, 8.976, 21.396], [3.79, 7.774, 25.36], [5.329, 1.816, 19.805], [2.25, 10.469, 20.977], [2.037, 10.542, 23.613], [2.84, 7.086, 19.422], [3.396, 1.403, 21.83], [3.787, 6.406, 23.887], [3.789, 1.118, 18.522], [6.742, 7.142, 15.982], [4.875, 4.064, 21.432], [3.126, 4.332, 16.799], [2.18, 8.906, 12.077], [0.11, 6.496, 16.635], [6.216, 3.136, 20.869], [10.284, 8.922, 11.109], [9.143, 0.339, 20.254], [6.588, 2.862, 16.27], [1.547, 7.484, 15.575], [4.035, 2.288, 12.431], [4.276, 6.651, 12.12], [2.983, 10.33, 14.118], [4.685, 2.023, 14.334], [3.943, 3.038, 17.645], [2.311, 1.335, 15.064], [9.549, 9.205, 19.38], [3.307, 7.838, 14.199], [2.207, 1.732, 19.686], [9.472, 3.749, 17.26], [-0.195, 5.266, 17.945], [8.005, 9.516, 18.456], [4.727, 4.427, 15.268], [7.234, 6.608, 21.708], [3.094, 0.831, 16.604], [2.486, 5.808, 15.307], [-0.093, 3.729, 20.941], [6.018, 4.316, 19.274], [8.707, 4.166, 12.41], [6.011, 6.694, 14.355]]}, "run_times": ["melt and quench of 2 cells with the learned potential PET-MAD, 64 runs (174 atoms): 2,649 to 7,517 s each on 4 vCPUs (AMD EPYC, Intel Xeon).", "r²SCAN relaxation, 128 runs (174 atoms): 119 to 996 s each on 16 vCPUs (AMD EPYC, Intel Xeon).", "HSE06 single point, 4 runs (174 atoms): 611 to 1,104 s each on 16 vCPUs (AMD EPYC, Intel Xeon)."]}